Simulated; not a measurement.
{"formula": "Rb2UF6", "space_group": "Cmcm", "property": "orbital make-up of the electronic states", "method": {"name": "r²SCAN+U (U = 1 eV on uranium), with Löwdin's projections of the states", "program": "dft", "known_error": "We haven't tested it with a U on an f shell, and without a U another choice of orbitals often changes a share by 10 to 60% of itself, and typically moves a centre by 0.1 eV, or by 0.3 for an early metal's d and 0.7 for a metal's p."}, "notes": ["The DFT code projects the states on free atoms' orbitals, made orthogonal by Löwdin's method, and our own script averages over energy, so counts and shares are approximate.", "A shell's centre is the mean energy of the middle 80% of its filled states, over all its element's atoms, and its marks are the means around their 10% and 90% points. Its count includes its share of the bonds, so a formally empty shell has one too.", "What a shell has below the lowest energy that is counted, as in the 2s bands of N, O and F, is left out, so its count can be short.", "Energies are from the valence-band top, and states are counted down to −12 eV, or −17 for Rb 4p. A shell may have gaps between its marks, so its centre is a mean and needn't be a level. Weight in a distant band can pull a mark far out, and the centre too.", "The U lowers the filled states of the shell that it acts on and raises the empty ones, so these figures depend on its size.", "In reality the 5f states of U are much changed by spin–orbit coupling and by correlation, which are left out, so their figures are only a rough guide.", "The shares of the highest filled and the lowest empty state are means over any states that are degenerate with them. Those within 0.3 eV can differ, since a flatter band nearby can outweigh that state.", "The rest of the states lies in shells that aren't named, such as most elements' outer s, or in no orbital, as between the atoms. Most metals' empty p shells aren't projected on, so their neighbours' counts and shares take in part of that weight.", "The d shell of U is wide enough to take in part of the neighbours' states, so its weight in the filled states can be too high.", "These states are calculated without spin–orbit coupling, which would split Rb 4p.", "The remaining notes are on the crystal's structure and ground state.", "A real form can lie above another if it is made at high pressure or temperature. DFT can also misrank two forms, as r²SCAN puts rutile above anatase, and hcp Co above bcc.", "The ground state's moments on uranium are the spins alone, without the orbital moments that spin–orbit coupling brings. The real moments on uranium, and their order, may be quite different, or they may vanish.", "In our tests on UO₂, CeO₂ and CeF₃, the gap in r²SCAN+U was about 1 to 3 eV too narrow (against the measured gaps in Chen and Kaltsoyannis, J. Phys. Chem. C 126, 11426, 2022; Lukens et al., Chemical Science, 2023; and Itoh et al., Journal of Luminescence, 2009).", "With spin–orbit coupling a gap in r²SCAN+U is usually too narrow, so it needn't be nearer the real one than the gap without.", "r²SCAN+U can choose the wrong magnetic order, or give one to a crystal that really has none."], "caution": "The crystal's structure or ground state is in some doubt; see the notes after the results.", "values": {"filled_shells": {"Rb 4p": {"electrons_per_atom": 6.0, "centre_eV": -10.12, "lower_mark_eV": -10.4, "upper_mark_eV": -9.9}, "U 6d": {"electrons_per_atom": 1.2, "centre_eV": -5.63, "lower_mark_eV": -6.6, "upper_mark_eV": -4.6}, "U 5f": {"electrons_per_atom": 2.6, "centre_eV": -1.14, "lower_mark_eV": -4.9, "upper_mark_eV": 0.0}, "F 2p": {"electrons_per_atom": 5.6, "centre_eV": -4.54, "lower_mark_eV": -5.8, "upper_mark_eV": -3.6}}, "shares_within_0.3_eV_of_the_valence_band_top_percent": {"U 5f": 92, "F 2p": 7, "the rest": 1}, "shares_within_0.3_eV_of_the_conduction_band_bottom_percent": {"U 5f": 92, "F 2p": 6, "U 6d": 1, "the rest": 1}, "shares_of_the_highest_filled_state_percent": {"U 5f": 92, "F 2p": 6, "U 6d": 1, "the rest": 1}, "shares_of_the_lowest_empty_state_percent": {"U 5f": 93, "F 2p": 6, "U 6d": 1, "the rest": 1}, "other_spins_edge_below_the_valence_band_top_eV": 3.31, "other_spins_edge_above_the_conduction_band_bottom_eV": 0.88, "top_and_bottom_have_opposite_spins": false}, "structure": {"cell": {"a": 6.961, "b": 12.165, "c": 7.52}, "sites": [["Rb", "8f", 0, 0.1564, 0.0009], ["U", "4c", 0, 0.4476, 0.25], ["F", "8f", 0, 0.3984, 0.5437], ["F", "8g", 0.1951, 0.2978, 0.25], ["F", "8g", 0.2013, 0.0072, 0.25]], "relaxed_in": "r²SCAN+U (U = 1 eV on uranium)", "starting_structure": "a measured one from the Crystallography Open Database"}, "ground_state": {"method": "r²SCAN+U", "program": "dft", "energy_above_hull_meV_per_atom": 8, "magnetic_order": "ferromagnetic", "kind_of_order_is_decided_in_this_method": false}, "notes_on_the_results": {"notes": ["The highest energy at which Rb 4p holds most of the states is −9.69 eV, and the next band begins 3.25 eV above that.", "The remaining notes are on the crystal's structure and ground state.", "The crystal lies 8 meV per atom above another structure of this formula, one built by analogy with a form of K₂UF₆, in space group Immm.", "The magnetic order is undecided, since the lowest states are too close to rank with confidence.", "An order of the f orbitals shifts atoms by up to 0.02 Å, which is averaged out in the structure that is given.", "The electrons with a U may settle in several states, and this is the lowest that a search found in this cell."]}, "run_times": {"this_property": ["r²SCAN+U single point with density of states (18 atoms, 4×4×4 k-mesh, 648-point k-mesh for the density of states, spin-polarised): 2.4 min on 16 vCPUs (AMD EPYC)."]}}